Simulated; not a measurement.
{"formula": "MgIrAs", "space_group": "P-62m", "property": "orbital make-up of the electronic states", "method": {"name": "r²SCAN, with Löwdin's projections of the states", "program": "our DFT code", "known_error": "In our tests on 61 crystals, our DFT code and VASP agreed within 0.05 eV on a centre and 1 point on a share nine times in ten, but another choice of orbitals often changes a share by 10 to 60% of itself, and typically moves a centre by 0.1 eV, or by 0.3 for an early metal's d and 0.7 for a metal's p."}, "notes": ["Our DFT code projects the states on free atoms' orbitals, made orthogonal by Löwdin's method, and our own script averages over energy, so counts and shares are approximate.", "A shell's centre is the mean energy of the middle 80% of its filled states, over all its element's atoms, and its marks are the means around their 10% and 90% points. Its count includes its share of the bonds, so a formally empty shell has one too.", "Energies are from the Fermi level, and states are counted down to −12 eV, or −17 for As 4s and As 4p. A shell may have gaps between its marks, so its centre is a mean and needn't be a level. Weight in a distant band can pull a mark far out, and the centre too.", "Densities of states are of both spins, and are converged to about 5%, except beside narrow peaks and in dips. Those at the Fermi level are averaged over about 0.1 eV, so beside a steep edge they take in its tail.", "The rest of the states lies in shells that aren't named, such as most elements' outer s, or in no orbital, as between the atoms. Most metals' empty p shells aren't projected on, so their neighbours' counts and shares take in part of that weight.", "These states are calculated without spin–orbit coupling, which would split Ir 5d."], "structure": {"cell": {"a": 6.547, "c": 3.89}, "sites": [["Mg", "3f", 0.4204, 0, 0], ["Ir", "3g", 0.7554, 0, 0.5], ["As", "1a", 0, 0, 0], ["As", "2d", "1/3", "2/3", 0.5]], "relaxed_in": "r²SCAN", "starting_structure": "a calculated one from the Alexandria database"}, "values": {"filled_shells": {"Ir 5d": {"electrons_per_atom": 8.2, "centre_eV": -3.27, "lower_mark_eV": -6.1, "upper_mark_eV": -1.3}, "As 4s": {"electrons_per_atom": 1.7, "centre_eV": -12.63, "lower_mark_eV": -13.8, "upper_mark_eV": -7.6}, "As 4p": {"electrons_per_atom": 4.1, "centre_eV": -4.88, "lower_mark_eV": -7.3, "upper_mark_eV": -1.2}}, "states_at_the_fermi_level_per_eV_per_atom": 0.22, "mean_states_per_eV_per_atom_in_ranges_from_the_fermi_level": {"−1.5 to 0 eV": 0.39, "−0.3 to 0 eV": 0.29, "0 to 0.3 eV": 0.2, "0 to 1.5 eV": 0.33}, "shares_at_the_fermi_level_percent": {"Ir 5d": 48, "As 4p": 33, "As 4s": 5, "the rest": 14}, "states_at_the_fermi_level_per_eV_per_atom_of_its_element": {"Ir 5d": 0.32, "As 4s": 0.03, "As 4p": 0.22}}, "ground_state": {"method": "r²SCAN", "program": "our DFT code", "energy_above_hull_meV_per_atom": 80, "magnetic_order": "none"}, "notes_on_the_results": {"notes": ["Within 1.5 eV of the Fermi level the density of states, per eV and atom and averaged over about 0.1 eV, is highest (0.54) at −1.35 eV. Within 1.5 eV of the Fermi level it is lowest (0.20) at +0.20 eV."]}, "run_times": {"this_property": ["Our DFT code, r²SCAN single point with density of states (9 atoms, 324 k-points, 2,448-point k-mesh for the density of states): 24 s on 16 vCPUs (Intel Xeon)."]}}